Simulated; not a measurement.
{"formula": "Ba2Sr(PO4)2", "space_group": "R-3m", "property": "Bader charges", "method": {"name": "r²SCAN, with Bader's analysis of the density", "program": "our DFT code", "known_error": "In our tests on over 100 crystals, our DFT code's and VASP's mean charges of an element differed by 0.01 e in the median, and by about 0.3 e at most, in perchlorates, where our DFT code's match a calculation with all the electrons."}, "notes": ["A Bader charge is not an oxidation state: in a salt it's usually smaller, and in an alloy it also counts how the atoms share the space.", "Our own script averages the atoms' charges, and gives any maximum of the density on a bond between two like atoms of a non-metal or metalloid to those atoms.", "The remaining notes are on the crystal's structure and ground state.", "The gap in r²SCAN is typically 20 to 30% too narrow, by our tests."], "values": {"mean_charges_e": {"Ba": 1.64, "Sr": 1.7, "P": 3.85, "O": -1.59}, "mean_basin_volumes_Å3": {"Ba": 21.7, "Sr": 17.2, "P": 2.8, "O": 14.8}}, "structure": {"cell": {"a": 5.547, "c": 20.773}, "sites": [["Ba", "6c", 0, 0, 0.2072], ["Sr", "3a", 0, 0, 0], ["P", "6c", 0, 0, 0.4035], ["O", "6c", 0, 0, 0.33], ["O", "18h", 0.1521, 0.8479, 0.5712]], "relaxed_in": "r²SCAN", "starting_structure": "a calculated one from the Materials Project"}, "ground_state": {"method": "r²SCAN", "program": "our DFT code", "energy_above_hull_meV_per_atom": 9, "magnetic_order": "none"}, "run_times": {"this_property": ["Our DFT code, r²SCAN single point with Bader charges (13 atoms, 245 k-points): 17 s on 4 vCPUs (AMD EPYC)."]}}